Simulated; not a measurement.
{"formula": "Cs2PtBr2Cl2", "space_group": "Pmm2", "property": "spin–orbit splittings at the band edges", "method": {"name": "r²SCAN with spin–orbit coupling", "program": "dft", "known_error": "In our tests on 11 semiconductors with no atom heavier than tellurium, r²SCAN's split-off energies were typically 5% under the measured ones (in Carrier and Wei, arXiv:cond-mat/0403409), while its gaps are usually too narrow, and its spin splittings have had only one test against measurement (Sakano et al., arXiv:1205.3005)."}, "notes": ["The bands, and so the gap, were made self-consistent with spin–orbit coupling, with no atom moved.", "Coordinates of k are in the reciprocal axes of the conventional cell.", "The remaining notes are on the crystal's structure and ground state.", "In our tests on compounds of Rh, Ir, Pd, Pt or Au with oxygen or a halogen, the gap in r²SCAN+rVV10 was typically 30 to 50% narrower than HSE06's, which may itself be too wide.", "With spin–orbit coupling a gap in r²SCAN+rVV10 is usually too narrow, so it needn't be nearer the real one than the gap without."], "values": {"r²SCAN_gap_without_the_coupling_eV": 2.15, "r²SCAN_gap_with_the_coupling_eV": 1.85, "valence_top_at": "zone-boundary point k = (0, 0.5, 0.5)", "conduction_bottom_at": "zone-boundary point k = (0, 0.5, 0.5)", "valence_spin_splitting_meV": 0, "valence_spin_splitting_coefficient_α_eV_Å": 0.06, "conduction_spin_splitting_meV": 0, "conduction_spin_splitting_coefficient_α_eV_Å": "under 0.05"}, "structure": {"cell": {"a": 4.785, "b": 7.449, "c": 7.434}, "sites": [["Cs", "1a", 0, 0, 0], ["Cs", "1b", 0, 0.5, 0.4603], ["Pt", "1c", 0.5, 0, 0.4826], ["Br", "2h", 0.5, 0.2328, 0.7139], ["Cl", "2h", 0.5, 0.2204, 0.2606]], "relaxed_in": "r²SCAN+rVV10", "starting_structure": "a calculated one from the Open Quantum Materials Database"}, "ground_state": {"method": "r²SCAN+rVV10", "program": "dft", "energy_above_hull_meV_per_atom": 60, "magnetic_order": "none"}, "notes_on_the_results": {"notes": ["Without the coupling, neither edge is a threefold level that lies clear of the other bands, so no split-off energy is given.", "Spins at the valence edge: the band's two branches lie within 1 meV of each other. Near the zone-boundary point k = (0, 0.5, 0.5) they part by 2αk, with a linear coefficient α of 0.06 eV Å along [0 1 0] and next to nothing across it. The spins keep mostly to one axis, along [1 0 0]. Their component along it makes up 97% of their squared length, with each direction of k weighted by its splitting squared. Rashba's pattern makes up 66% of the spins' squared length, with the same weights.", "Spins at the conduction edge: the band's two branches lie within 1 meV of each other. Near the zone-boundary point k = (0, 0.5, 0.5) they have no splitting that is linear in k, or one with a coefficient under 0.05 eV Å. The fit gives about 0.013, which is too small to be resolved here."]}, "run_times": {"this_property": ["r²SCAN single point, 2 runs (7 atoms): 10 s (45 k-points) and 16 s (144 k-points) on 4 vCPUs (Intel Xeon).", "r²SCAN single point with band energies, 3 runs (7 atoms, 45 k-points): from 11 s (bands at 4 k-points) to 45 s (bands at 50 k-points) on 4 vCPUs (Intel Xeon), summing to 81 s.", "r²SCAN+SOC single point with band energies (7 atoms, 45 k-points, with a search for the band edges over many further k-points): 38 s on 16 vCPUs (Intel Xeon).", "Together these used 17 vCPU-minutes."]}}